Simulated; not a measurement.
{"formula": "Cu2HgI4", "space_group": "I-42m", "property": "effective masses", "method": {"name": "r²SCAN+rVV10 without spin–orbit coupling or phonons, as the bare bands' conductivity masses, averaged over each edge's carriers at 300 K", "program": "The DFT code and BoltzTraP2 26.3.1"}, "notes": ["A carrier's mass is the harmonic mean over directions.", "The distance to the next band is the least at one k-point, among the states within 0.1 eV of the edge.", "Spin–orbit coupling on its heavy atoms can change the masses markedly.", "Spin–orbit coupling splits a degenerate valence top, and can make the holes' density-of-states mass lighter.", "The remaining notes are on the crystal's structure and ground state.", "r²SCAN binds monovalent Cu in halides too weakly against divalent Cu and the metal, by 0.3 to 0.5 eV for each Cu atom in our tests against measurement. So it makes the real CuCl, CuBr and CuI unstable, and halides with less Cu too stable.", "r²SCAN+rVV10 puts Cu's and Ag's filled d levels too high, so such a compound's gap is typically 1 to 2 eV too narrow, and can close.", "With spin–orbit coupling a gap in r²SCAN+rVV10 is usually too narrow, so it needn't be nearer the real one than the gap without."], "caution": "Some of these results are doubtful; see the notes after them.", "structure": {"cell": {"a": 6.03, "c": 12.348}, "sites": [["Cu", "4d", 0, 0.5, 0.25], ["Hg", "2a", 0, 0, 0], ["I", "8i", 0.2273, 0.2273, 0.3692]], "relaxed_in": "r²SCAN+rVV10", "starting_structure": "a measured one from the Crystallography Open Database"}, "values": {"electron_mass_mₑ": 0.27, "electron_masses_by_direction_mₑ": {"in the ab plane": 0.24, "along c": 0.4}, "electron_density_of_states_mass_mₑ": 0.25, "effective_density_of_conduction_states_at_300_K_per_cm3": 3.2e+18, "conduction_bottom_at": "Γ", "distance_to_the_next_conduction_band_eV": 2.06, "hole_mass_mₑ": 1.1, "hole_masses_by_direction_mₑ": {"in the ab plane": 0.99, "along c": 1.3}, "hole_density_of_states_mass_mₑ": 2.6, "effective_density_of_valence_states_at_300_K_per_cm3": 1.1e+20, "valence_top_at": "Γ", "distance_to_the_next_valence_band_eV": 0.0}, "ground_state": {"method": "r²SCAN+rVV10", "program": "dft", "energy_above_hull_meV_per_atom": 5, "magnetic_order": "none"}, "notes_on_the_results": {"notes": ["Two bands meet at the valence top.", "The gap of these bands, 0.88 eV, is well under HSE06's with spin–orbit coupling, 1.53, so a light band's mass is probably too light."], "on_the_method": {"known_error": "These bands' gap is far from HSE06's, which our tests don't cover, and a light band's mass can then be off by a factor of two or more."}}, "run_times": {"this_property": ["r²SCAN+rVV10 single point with band energies, 2 runs (7 atoms, 5×5×5 k-mesh): 12 s (bands at 1 k-point) and 18 s (bands at 30 k-points) on 4 vCPUs (AMD EPYC).", "r²SCAN+rVV10 single point with band energies, 5 runs (7 atoms, 5×5×5 k-mesh): from 10 s (bands at 164 k-points) to 18 s (bands at 198 k-points) on 16 vCPUs (AMD EPYC), summing to 74 s.", "BoltzTraP2, band interpolation and Boltzmann transport (7 atoms, 4 bands, 614 irreducible k-points): 13 s on 4 vCPUs (AMD EPYC).", "Together these used 23 vCPU-minutes."]}}